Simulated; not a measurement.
{"formula": "Si2ON2", "space_group": "Cmc2_1", "property": "surface energy and band edges", "of": {"face": "(1 1 0)", "termination": "SiN, with O at 0.58 Å beneath it as cut"}, "method": {"name": "r²SCAN on a slab, with HSE06 for the band edges that are marked so", "program": "dft", "known_error": "In our tests on ten faces, ionisation energies were on average 0.4 eV off in HSE06 and 0.8 in r²SCAN, and up to 1.1 and 1.7 too low (MgO), and seven faces' affinities 0.3 and 0.4 eV off on average, and up to 0.9 and 1.2; the surface energy is untested."}, "notes": ["The band edges are the crystal's own, and leave out the face's states in the gap.", "The cut breaks 7.9 Si–N (1.72 Å) bonds per nm², for the two new faces together.", "The slab is bare and stoichiometric. A learned potential (PET-OMat) chose its cut and starting positions, from which r²SCAN relaxed it, with its middle held. A reconstruction may have been missed.", "The remaining notes are on the crystal's structure and ground state.", "The gap in r²SCAN is typically 20 to 30% too narrow, by our tests."], "structure": {"cell": {"a": 8.885, "b": 5.502, "c": 4.856}, "sites": [["Si", "8b", 0.1768, 0.1506, 0], ["O", "4a", 0, 0.2108, 0.0513], ["N", "8b", 0.2183, 0.1241, 0.6552]], "relaxed_in": "r²SCAN", "starting_structure": "a measured one from the Crystallography Open Database", "slab": {"atoms": 50, "thickness_A": 23.4, "surface_cell": {"a": 4.86, "b": 5.23, "gamma": 90.0}}}, "values": {"surface_energy_J_per_m2": 2.03, "ionisation_energy_eV": 7.11, "electron_affinity_eV": 1.5, "ionisation_energy_hse06_eV": 7.76, "electron_affinity_hse06_eV": 1.16, "gap_at_face_eV": 4.36, "filled_surface_states_above_valence_top_eV": 0.18, "empty_surface_states_below_conduction_bottom_eV": 1.07, "tensile_surface_stress_averaged_over_directions_N_per_m": -1.2, "outer_atoms_move_out_from_slab_middle_A": {"Si": -0.39, "N": -0.05}}, "ground_state": {"method": "r²SCAN", "program": "dft", "energy_above_hull_meV_per_atom": 0, "magnetic_order": "none"}, "run_times": {"this_property": ["The learned potential PET-OMat, first guess at the structure, which DFT may not use (10 atoms): 8 s on 4 vCPUs (Intel Xeon).", "The learned potential PET-OMat, screening and relaxations of candidate slabs, 3 runs (at most 128 atoms): from 1.7 min (1 face) to 9.9 min (12 faces) on 16 vCPUs (AMD EPYC), summing to 14 min.", "r²SCAN relaxation in a fixed cell, 6 runs (cell with vacuum): from 30 s (40 atoms, 8 k-points, 5 steps) to 76 s (50 atoms, 12 k-points, 4 steps) on 16 vCPUs (AMD EPYC), summing to 5.0 min.", "r²SCAN single point, 9 runs: from 5 s (10 atoms, 135 k-points) to 42 s (40 atoms, 15 k-points, cell with vacuum) on 4 vCPUs (AMD EPYC), summing to 2.9 min.", "r²SCAN single point, 3 runs (cell with vacuum): from 16 s (50 atoms, 20 k-points) to 21 s (60 atoms, 15 k-points) on 16 vCPUs (AMD EPYC), summing to 55 s.", "r²SCAN single point with band energies, 3 runs (cell with vacuum): from 55 s to 68 s (both of those: 50 atoms, 20 k-points, bands at 28 k-points) on 16 vCPUs (AMD EPYC), summing to 3.1 min.", "r²SCAN single point with band energies, 2 runs (10 atoms, bands at 1 k-point): 4 s (64 k-points) and 5 s (60 k-points) on 4 vCPUs (AMD EPYC).", "HSE06 single point, 4 runs: from 19 s (10 atoms, 60 k-points) to 1.7 min (40 atoms, 6 k-points, cell with vacuum) on 16 vCPUs, summing to 5.0 min.", "Together these used 7.6 vCPU-hours.", "These runs were for 3 cuts of its faces together."]}}